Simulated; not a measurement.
{"material": "amorphous Hf₇₉Y₂₁ oxide", "family": "amorphous high-κ oxides", "design": {"base": "Hf", "second": "Y", "second_percent": 21, "third": null, "third_percent": 0, "fourth": null, "fourth_percent": 0, "nitrogen": 0}, "nominal_atomic_percent": {"Hf": 27.29, "O": 65.46, "Y": 7.25}, "method": "One cell of this glass, which learned potentials quenched from the melt and DFT then relaxed. One cell's values scatter about the glass's. Springs kept the hot anions from pairing. So fast a quench leaves more disorder than a real glass has, and the composition may really crystallise or unmix. VASP then calculated the cells in r²SCAN+rVV10 at one k-point, without spin. A cell counts as relaxed if no force is over 0.15 eV/Å. A learned potential proposes how the ions follow a strain or a field, and directions in which it slides are pinned. That can leave one cell's modulus a fifth too high. The moduli are Voigt's averages, an upper bound. Neighbours are counted within 1.32 times the cation's usual distance to its three nearest anions, and their means are over the cations. The mean bond length averages each kind of bond's median. The formation energy is from the elements' crystals and molecules, whose runs had their own cutoff and k-meshes, with no correction. The electrons' responses are plain r²SCAN's. The spectrum is of independent electrons on a finer mesh, with the empty bands raised by HSE06's shift. Tauc's line is fitted where α is 30,000 to 200,000 per cm, and no gap is given where it ends well below the cells' lowest transitions. The index is at 633 nm, from ε∞ in a finite field, with that spectrum's dispersion.", "check_against_measurements": {"summary": "Against measurements on dense films and bulk glasses of oxides and oxynitrides, this method's mean error, and its root-mean-square error in a change, were: density 1% low and 5% (45 cases); Young's modulus 18% low and 21% (29 cases); index 1% high and 3% (34 cases); dielectric constant κ 3% low and 37% (76 cases); Tauc gap 13% low and 23% (31 cases, and 1 with no value). Over amorphous materials of all sorts, they were 1% high and 2% for 50 bond lengths, and 1% high and 13% for 53 coordination numbers. No formation energy or thermal conductivity was compared.", "properties": {"density": {"bar": "met", "least_change_taken_as_resolved": "12%"}, "Young's modulus": {"bar": "missed, with an error in a change of 21% (23% among films), against a bar of 11% and 64% for predicting no change", "least_change_taken_as_resolved": "26%"}, "refractive index": {"bar": "missed, with an error in a change of 4.1% among films, against a bar of 3.5% and 19% for predicting no change", "least_change_taken_as_resolved": "7%"}, "dielectric constant κ": {"bar": "missed, with an error in a change of 37% (45% among films), against a bar of 15% and 90% for predicting no change", "least_change_taken_as_resolved": "57%"}, "Tauc gap": {"bar": "missed, with an error in a change of 23%, against a bar of 9% and 39% for predicting no change", "least_change_taken_as_resolved": "26%"}, "mean bond length": {"bar": "missed, with an error in a change of 2.7% among films, against a bar of 2% and 22% for predicting no change", "least_change_taken_as_resolved": "4%"}, "mean coordination number": {"bar": "missed, with an error in a change of 13% (15% among films), against a bar of 10% and 69% for predicting no change", "least_change_taken_as_resolved": "17%"}}}, "atoms_in_the_cell": {"Hf": 27, "O": 66, "Y": 8}, "density_g_per_cm3": 8.399, "youngs_modulus_gpa": 146.465, "mean_coordination": 6.371, "mean_bond_length_angstrom": 2.158, "formation_energy_ev_per_atom": -3.781, "static_dielectric_constant": 19.164, "refractive_index": 2.051, "tauc_gap_ev": 5.494, "bulk_modulus_gpa": 134.235, "shear_modulus_gpa": 55.557, "electronic_dielectric_constant": 4.087, "hse06_gap_between_levels_at_gamma_ev": 5.413, "failures": [], "structure_from_the_learned_potential": {"cubic_cell_side_angstrom": 10.949, "positions_angstrom": {"Hf": [[10.779, 10.801, 5.778], [8.821, 7.251, 2.002], [6.609, 7.886, 9.459], [9.463, 4.746, 5.517], [10.288, 2.195, 3.022], [0.813, 9.024, 10.792], [4.972, 1.405, 0.822], [3.909, 9.293, 0.71], [3.103, 3.738, 2.205], [9.04, 8.312, 5.094], [5.676, 8.453, 4.156], [4.581, 2.663, 6.597], [8.787, 10.051, 8.429], [10.243, 2.278, 8.574], [0.73, 9.863, 2.66], [3.154, 5.955, 5.412], [8.158, 5.058, 10.649], [5.549, 4.066, 9.111], [0.465, 5.474, 10.721], [5.941, 0.6, 8.695], [8.219, 1.94, 0.212], [2.243, 3.983, 8.542], [5.616, 6.392, 1.329], [2.242, 8.909, 5.322], [1.152, 1.856, 0.399], [7.943, 10.892, 3.168], [1.444, 3.171, 5.445]], "O": [[0.993, 2.744, 7.402], [0.907, 1.105, 9.457], [3.163, 2.442, 0.505], [8.274, 1.961, 3.718], [6.186, 10.466, 3.981], [4.136, 9.345, 5.012], [6.211, 2.15, 10.267], [2.91, 4.238, 6.586], [6.893, 9.871, 9.61], [9.002, 0.785, 9.673], [4.594, 5.071, 2.366], [0.568, 5.096, 5.578], [1.435, 7.165, 10.564], [2.616, 7.414, 6.741], [3.784, 2.596, 8.612], [1.258, 5.741, 8.579], [9.343, 3.278, 6.887], [9.873, 0.696, 7.346], [7.147, 6.096, 2.592], [4.949, 6.611, 4.995], [10.149, 2.149, 0.975], [5.077, 8.207, 2.218], [7.538, 7.111, 0.272], [2.124, 7.177, 4.172], [10.052, 0.126, 2.774], [10.162, 4.056, 3.687], [8.849, 3.351, 9.742], [0.097, 1.689, 4.917], [0.134, 9.062, 4.54], [8.225, 8.025, 8.373], [7.858, 3.62, 1.283], [10.525, 8.469, 1.51], [9.904, 5.686, 1.199], [7.116, 8.071, 5.487], [10.443, 9.094, 9.37], [7.092, 5.474, 8.852], [7.511, 4.548, 5.112], [4.263, 10.843, 1.917], [5.271, 4.549, 7.108], [2.612, 9.307, 9.771], [9.911, 9.083, 6.799], [6.379, 2.415, 7.786], [4.457, 0.059, 10.246], [2.236, 8.819, 1.586], [3.058, 1.963, 5.364], [1.368, 2.385, 2.491], [8.819, 10.556, 5.04], [1.032, 10.868, 0.857], [7.056, 0.753, 1.438], [5.302, 7.48, 8.049], [2.465, 4.424, 4.019], [6.02, 4.879, 0.015], [3.776, 5.077, 9.406], [9.666, 6.782, 3.817], [1.566, 10.224, 6.751], [4.797, 7.669, 10.699], [9.74, 5.903, 9.648], [5.799, 2.205, 5.077], [1.684, 4.965, 1.398], [7.315, 10.947, 7.344], [4.511, 0.519, 7.312], [8.102, 8.824, 3.093], [9.101, 6.518, 6.371], [2.081, 10.537, 3.961], [0.788, 3.546, 10.021], [4.776, 2.451, 2.584]], "Y": [[3.238, 7.17, 8.929], [10.357, 7.189, 8.062], [6.64, 6.194, 6.65], [7.785, 1.744, 6.064], [4.231, 0.573, 4.079], [6.682, 3.786, 3.242], [0.636, 5.772, 3.238], [2.666, 0.237, 8.487]]}}, "structure_relaxed_by_dft": {"cubic_cell_side_angstrom": 10.92, "positions_angstrom": {"Hf": [[10.744, 10.774, 5.766], [8.787, 7.221, 2.003], [6.594, 7.837, 9.424], [9.463, 4.783, 5.49], [10.26, 2.176, 3.012], [0.809, 9.009, 10.758], [4.957, 1.398, 0.82], [3.912, 9.268, 0.703], [3.078, 3.704, 2.205], [9.008, 8.296, 5.081], [5.647, 8.423, 4.153], [4.562, 2.658, 6.567], [8.753, 10.014, 8.406], [10.217, 2.27, 8.546], [0.735, 9.819, 2.656], [3.109, 5.935, 5.413], [8.151, 5.051, 10.629], [5.543, 4.049, 9.094], [0.468, 5.451, 10.673], [5.928, 0.595, 8.654], [8.188, 1.94, 0.202], [2.249, 3.948, 8.524], [5.586, 6.375, 1.326], [2.224, 8.883, 5.32], [1.147, 1.847, 0.395], [7.915, 10.86, 3.156], [1.399, 3.183, 5.425]], "O": [[1.019, 2.692, 7.384], [0.89, 1.07, 9.435], [3.156, 2.444, 0.482], [8.264, 1.969, 3.696], [6.166, 10.432, 3.972], [4.116, 9.319, 5.011], [6.199, 2.148, 10.232], [2.905, 4.221, 6.577], [6.883, 9.837, 9.578], [8.976, 0.785, 9.646], [4.536, 5.073, 2.349], [0.6, 5.155, 5.639], [1.434, 7.148, 10.555], [2.574, 7.398, 6.738], [3.79, 2.572, 8.589], [1.27, 5.711, 8.583], [9.366, 3.304, 6.863], [9.815, 0.711, 7.308], [7.102, 6.087, 2.61], [4.916, 6.582, 4.982], [10.122, 2.136, 0.968], [5.073, 8.199, 2.202], [7.522, 7.097, 0.289], [2.123, 7.179, 4.151], [10.022, 0.112, 2.763], [10.286, 4.026, 3.739], [8.812, 3.351, 9.705], [0.094, 1.67, 4.901], [0.128, 9.022, 4.535], [8.211, 7.995, 8.346], [7.86, 3.618, 1.291], [10.504, 8.415, 1.523], [9.869, 5.654, 1.192], [7.087, 8.057, 5.471], [10.414, 9.066, 9.332], [7.056, 5.506, 8.845], [7.519, 4.523, 5.097], [4.237, 10.82, 1.917], [5.265, 4.534, 7.094], [2.607, 9.288, 9.753], [9.877, 9.069, 6.779], [6.373, 2.412, 7.758], [4.469, 0.049, 10.211], [2.239, 8.793, 1.58], [3.03, 1.994, 5.328], [1.38, 2.344, 2.48], [8.789, 10.53, 5.018], [1.025, 10.832, 0.861], [7.026, 0.756, 1.431], [5.274, 7.47, 8.009], [2.432, 4.433, 4.008], [6.015, 4.85, 0.029], [3.772, 5.051, 9.384], [9.617, 6.717, 3.823], [1.552, 10.21, 6.744], [4.78, 7.63, 10.663], [9.717, 5.902, 9.613], [5.785, 2.212, 5.049], [1.665, 4.924, 1.375], [7.292, 10.918, 7.302], [4.5, 0.52, 7.257], [8.091, 8.8, 3.08], [9.063, 6.529, 6.36], [2.067, 10.512, 3.967], [0.763, 3.512, 9.977], [4.761, 2.452, 2.571]], "Y": [[3.222, 7.15, 8.916], [10.361, 7.173, 8.022], [6.621, 6.18, 6.625], [7.783, 1.763, 6.049], [4.206, 0.563, 4.084], [6.652, 3.769, 3.234], [0.653, 5.803, 3.194], [2.656, 0.242, 8.452]]}}, "run_times": ["melt and quench on the learned potential PET-MAD-S 1.6 (with VASP's single points, to correct its pressure), 6 runs (96 to 104 atoms): 4,569 to 9,060 s each on 4 vCPUs (Intel Xeon).", "r²SCAN+rVV10 relaxation in VASP, 6 runs (96 to 104 atoms): 366 to 579 s each on 16 vCPUs (AMD EPYC, Intel Xeon).", "r²SCAN response to a field in VASP, 4 runs (96 to 101 atoms): 817 to 2,131 s each on 16 vCPUs (AMD EPYC, Intel Xeon).", "r²SCAN+rVV10 force constants in VASP, 4 runs (96 to 101 atoms): 874 to 1,037 s each on 16 vCPUs (AMD EPYC).", "r²SCAN+rVV10 elastic constants in VASP, 6 runs (96 to 104 atoms): 970 to 1,853 s each on 16 vCPUs (AMD EPYC, Intel Xeon).", "HSE06 levels in VASP, 4 runs (96 to 101 atoms): 330 to 650 s each on 16 vCPUs (AMD EPYC, Intel Xeon).", "r²SCAN optical spectrum in VASP, 4 runs (96 to 101 atoms): 441 to 854 s each on 16 vCPUs (AMD EPYC, Intel Xeon)."]}